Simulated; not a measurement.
{"formula": "SiO2", "space_group": "C222_1", "property": "self-trapping of a carrier as a small polaron", "of": {"carrier": "electron"}, "method": {"name": "r²SCAN supercell at one k-point, searched from several distortions in PBEsol, with the carrier's self-interaction avoided by taking its energy from an orbital of the distorted, neutral cell and its forces from a run with a twentieth of it", "program": "VASP 6.6.1, with our DFT code for the permittivities", "known_error": "In 34 cases in oxides and halides, of which only three were free holes, it agreed with measurement on whether a carrier traps itself."}, "notes": ["A starting distortion around a single atom was calculated for Si, and for no other element.", "The remaining notes are on the crystal's structure and ground state.", "The gap in r²SCAN is typically 20 to 30% too narrow, by our tests."], "caution": "The crystal's structure or ground state is in some doubt; see the notes after the results.", "values": {"trapping_energy_eV": 0.0}, "structure": {"cell": {"a": 4.933, "b": 8.82, "c": 8.209}, "sites": [["Si", "8c", 0.0906, 0.1639, 0.4372], ["O", "4a", 0.809, 0, 0], ["O", "4b", 0, 0.1542, 0.25], ["O", "8c", 0.161, 0.2181, 0.9515]], "relaxed_in": "r²SCAN", "starting_structure": "a calculated one from the Materials Project"}, "ground_state": {"method": "r²SCAN", "program": "our DFT code", "energy_above_hull_meV_per_atom": 9, "magnetic_order": "none"}, "notes_on_the_results": {"notes": ["The supercell has 48 atoms, and its images lie 9.6 Å apart. In that cell, at one mean-value k-point, away from Γ, VASP relaxed three starting distortions with PBEsol, in which none bound the electron, and then the likeliest of them with r²SCAN. In r²SCAN, at that k-point, the undistorted cell's lowest empty orbital is 74% on O and 26% on Si, counting only what lies within spheres about the atoms, which would miss much of it if it is s-like.", "No self-trapped electron was found. From the likeliest starting structure it spread too far to count as localised in both functionals, even when the forces that it exerts on the atoms were artificially increased. So the trapping energy is given as 0. A large polaron, wider than the cell, isn't ruled out.", "The remaining notes are on the crystal's structure and ground state.", "The crystal's relaxation began in space group P2_1 with 12 atoms in the primitive cell, and ended within 0.03 Å of the higher symmetry of space group C222_1.", "The crystal lies 9 meV per atom above another structure of this formula, a measured one (COD 9005017) in space group P3_221."]}, "run_times": {"this_property": ["Our DFT code, r²SCAN single point, 2 runs (12 atoms): 14 s (48 k-points) and 34 s (256 k-points) on 4 vCPUs (AMD EPYC).", "Our DFT code, r²SCAN DFPT Γ-point phonons, permittivity and Born charges with their ground state (12 atoms, 48 k-points, further k-points of its own for the field's response): 19 s on 16 vCPUs (AMD EPYC).", "pydefect, finite-size charge corrections, 2 runs: 2 to 3 s each on 4 vCPUs (AMD EPYC)."]}}